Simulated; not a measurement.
{"formula": "Sc3Zr3RhTe2", "space_group": "P-62m", "property": "electric field gradients and quadrupole couplings", "method": {"name": "r²SCAN", "program": "dft", "known_error": "In our tests on 74 crystals, none a known magnet or with a U, 83 quadrupole couplings lay typically 10% from the measured ones, but small ones can be far off, and in four salts with nearly degenerate d orbitals Fe's Mössbauer splittings were mostly 1.6 to 3 times too large."}, "notes": ["The gradients are for atoms at rest. Vzz is the tensor's principal value of largest size. A coupling is the size of eQVzz/h, for the isotope's tabulated quadrupole moment Q (Stone, IAEA, INDC(NDS)-0833, 2021).", "Spin–orbit coupling is left out, which can move the gradients at and beside Te. In our tests it moved some heavy elements' by next to nothing, and Bi's in Bi₂Se₃ by over half.", "The gradients are those of the magnetic state, whose order, uneven filling of the orbitals or slight distortion can give a site a gradient or an asymmetry that the structure's symmetry forbids. Where it makes a site's atoms differ, the largest is given. An NQR line leaves out the hyperfine field of that order, which would split it."], "caution": "Some of these results are doubtful; see the notes after them.", "values": {"sites": {"Sc": {"Vzz_1e21_V_per_m2": -2.49, "asymmetry": 0.14, "Vzz_axis": "along c", "isotope": "45Sc", "quadrupole_coupling_size_MHz": 13.3, "highest_NQR_line_MHz": 2.84}, "Zr": {"Vzz_1e21_V_per_m2": 4.83, "asymmetry": 0.84, "isotope": "91Zr", "quadrupole_coupling_size_MHz": 20.6, "highest_NQR_line_MHz": 5.58}, "Rh": {"Vzz_1e21_V_per_m2": 13.6, "asymmetry": 0.0}, "Te": {"Vzz_1e21_V_per_m2": -8.55, "asymmetry": 0.0}}}, "structure": {"cell": {"a": 7.8, "c": 3.661}, "sites": [["Sc", "3f", 0.243, 0, 0], ["Zr", "3g", 0.5954, 0, 0.5], ["Rh", "1b", 0, 0, 0.5], ["Te", "2c", "1/3", "2/3", 0]], "relaxed_in": "r²SCAN", "starting_structure": "a calculated one from the Open Quantum Materials Database"}, "ground_state": {"method": "r²SCAN", "program": "dft", "energy_above_hull_meV_per_atom": 68, "magnetic_order": "ferromagnetic", "kind_of_order_is_decided_in_this_method": false}, "notes_on_the_results": {"notes": ["At Zr, Rh and Te, a coarser mesh of k-points may change the gradient by up to a quarter, or by 0.04 × 10²¹ V/m² where it is small.", "Where the asymmetry is near 1, Vzz's sign and axis say little.", "The remaining notes are on the crystal's structure and ground state.", "The magnetic order is undecided, since the lowest states are too close to rank with confidence. DFT often gives a metal weak moments that the real one lacks, so this one's may not be real."]}, "run_times": {"this_property": ["r²SCAN single point with electric field gradients, 2 runs (9 atoms, spin-polarised): 38 s (1,088 k-points) and 97 s (2,662 k-points) on 16 vCPUs (AMD EPYC)."]}}